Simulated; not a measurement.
{"formula": "MnCrSbF6", "space_group": "C2/c", "property": "phonon spectrum", "method": {"name": "harmonic phonons by finite displacements in r²SCAN+U", "program": "Our DFT code for the forces and phonopy 4.13 for the interpolation, with our own scripts for the force constants and sums", "known_error": "In our tests of r²SCAN, 11 of 136 crystals with a measured structure had an imaginary mode, and in 7 crystals whose lowest mode was at 20i to 73i cm⁻¹, VASP's lay within 9 cm⁻¹ of it."}, "notes": ["Its magnetic state has less symmetry than its space group, as has any distortion that comes with it, which can split modes, and where it makes two kinds of one named point, the softer is listed.", "The LO–TO splitting is from Born charges and ε∞ found by perturbation theory in our DFT code with PBEsol+U, on the crystal as relaxed in PBEsol+U, with a U of 2.8 eV on Cr and 3.9 eV on Mn, so the longitudinal modes and the highest frequency are less sure than the rest.", "The optical frequencies at Γ are without the shift of the longitudinal modes.", "The zone's boundary is listed only where a wave doubles the cell.", "A negative frequency is an imaginary one.", "Wavevectors q are in the reciprocal axes of the conventional cell. After ≡ comes the shortest equivalent one.", "The values leave out spin–orbit coupling.", "The remaining notes are on the crystal's structure and ground state.", "In our tests on five chlorides and bromides, the gap in r²SCAN with a U was up to 1.5 eV too narrow. We have tested no fluoride, whose gap may be several eV too narrow.", "r²SCAN+U can choose the wrong magnetic order, or give one to a crystal that really has none.", "With a U, an order of the d orbitals can distort a crystal far more than it really does."], "caution": "Some of these results are doubtful; see the notes after them.", "structure": {"cell": {"a": 6.054, "b": 9.086, "c": 10.884, "beta": 101.6}, "sites": [["Mn", "4e", 0, 0.3408, 0.25], ["Cr", "4e", 0, 0.6807, 0.25], ["Sb", "4a", 0, 0, 0], ["F", "8f", 0.0865, 0.4794, 0.6512], ["F", "8f", 0.1024, 0.1837, 0.1323], ["F", "8f", 0.1389, 0.1649, 0.654]], "relaxed_in": "r²SCAN+U (U = 1.7 eV on Mn and 1 eV on Cr)", "starting_structure": "a calculated one from the Alexandria database"}, "values": {"has_imaginary_modes": null, "highest_frequency_cm-1": 537, "optical_frequencies_at_gamma_cm-1": [41, 61, 66, 72, 72, 79, 79, 80, 87, 95, 100, 104, 122, 131, 131, 134, 142, 147, 153, 157, 158, 163, 171, 174, 184, 186, 187, 203, 216, 220, 230, 237, 244, 249, 259, 276, 301, 319, 328, 352, 364, 378, 396, 400, 410, 419, 446, 454, 484, 488, 501], "highest_longitudinal_frequency_at_gamma_cm-1": 537, "frequencies_at_zone_boundary_cm-1": {"q = (1, 0, 0) ≡ (0, 1, 0)": [-10, 35, 46, 49, 54, 61, 65, 71, 77, 81, 84, 91, 93, 97, 111, 112, 115, 121, 131, 132, 138, 143, 144, 152, 161, 165, 180, 185, 191, 205, 207, 215, 226, 227, 234, 244, 263, 268, 283, 307, 320, 332, 337, 356, 388, 391, 416, 423, 435, 453, 456, 466, 508, 525], "q = (1/2, 1/2, 0)": [23, 34, 40, 55, 60, 66, 67, 70, 74, 77, 84, 95, 105, 107, 114, 119, 122, 124, 132, 133, 135, 138, 149, 160, 165, 170, 180, 183, 192, 192, 200, 216, 223, 238, 241, 246, 259, 264, 277, 308, 320, 331, 347, 359, 403, 404, 407, 413, 417, 443, 464, 471, 497, 500], "q = (0, 0, 1/2)": [24, 25, 41, 41, 56, 56, 66, 68, 76, 76, 87, 88, 102, 104, 115, 115, 131, 131, 142, 142, 151, 152, 162, 162, 168, 169, 182, 183, 190, 191, 206, 209, 228, 228, 247, 247, 272, 273, 292, 292, 338, 338, 367, 367, 395, 395, 399, 399, 437, 437, 486, 486, 500, 500], "q = (1, 0, 1/2) ≡ (0, 1, 1/2)": [36, 37, 49, 50, 53, 53, 71, 72, 79, 80, 89, 90, 93, 93, 112, 112, 123, 125, 134, 135, 137, 137, 146, 146, 163, 164, 174, 174, 202, 202, 215, 216, 228, 230, 244, 244, 254, 254, 289, 289, 335, 335, 346, 347, 386, 386, 416, 416, 449, 451, 461, 461, 515, 515], "q = (1/2, 1/2, 1/2)": [37, 38, 44, 49, 60, 63, 65, 68, 77, 84, 84, 86, 106, 109, 118, 122, 123, 124, 130, 134, 137, 143, 145, 147, 170, 171, 180, 186, 193, 193, 199, 222, 228, 231, 244, 247, 256, 257, 294, 296, 328, 334, 337, 348, 402, 404, 410, 413, 431, 434, 464, 470, 498, 499]}, "dispersion_cm-1": {"(ζ, 0, 0)": {"ζ = 0": [0, 0, 0, 41, 61, 66, 72, 74, 79, 79, 80, 88, 95, 100, 105, 131, 131, 134, 142, 146, 153, 154, 158, 163, 171, 174, 177, 184, 187, 187, 204, 220, 230, 237, 242, 249, 259, 276, 277, 301, 322, 337, 352, 364, 378, 396, 400, 410, 419, 446, 465, 484, 488, 501], "ζ = 1/2*": [35, 43, 47, 54, 58, 66, 69, 74, 78, 81, 87, 90, 92, 99, 114, 124, 125, 128, 134, 136, 139, 153, 153, 158, 168, 172, 176, 178, 183, 185, 212, 221, 227, 235, 238, 243, 264, 265, 281, 300, 318, 335, 342, 372, 381, 386, 411, 413, 425, 442, 462, 473, 496, 500], "ζ = 1": [-10, 35, 46, 49, 54, 61, 65, 71, 77, 81, 84, 91, 93, 97, 111, 112, 115, 121, 131, 132, 138, 143, 144, 152, 161, 165, 180, 185, 191, 205, 207, 215, 226, 227, 234, 244, 263, 268, 283, 307, 320, 332, 337, 356, 388, 391, 416, 423, 435, 453, 456, 466, 508, 525]}, "(0, ζ, 0)": {"ζ = 0": [0, 0, 0, 41, 61, 66, 72, 72, 79, 80, 80, 87, 95, 101, 108, 122, 131, 133, 135, 142, 147, 153, 157, 163, 171, 174, 178, 186, 187, 192, 215, 220, 226, 230, 237, 244, 259, 260, 276, 301, 319, 328, 364, 378, 395, 400, 410, 417, 435, 446, 455, 488, 501, 537], "ζ = 1/2*": [17, 36, 44, 48, 57, 59, 60, 74, 79, 80, 88, 91, 92, 100, 108, 110, 114, 118, 130, 138, 149, 152, 155, 160, 163, 164, 175, 188, 200, 203, 212, 223, 225, 229, 240, 244, 246, 256, 270, 302, 321, 332, 345, 361, 389, 401, 419, 427, 433, 451, 462, 479, 501, 532], "ζ = 5/6*": [-11, 39, 47, 52, 54, 59, 69, 72, 76, 79, 82, 85, 89, 94, 108, 116, 117, 129, 132, 133, 138, 142, 146, 156, 158, 172, 176, 184, 190, 207, 209, 216, 225, 230, 235, 242, 260, 269, 276, 306, 321, 332, 340, 357, 385, 396, 419, 423, 432, 453, 459, 466, 508, 526], "ζ = 1": [-10, 35, 46, 49, 54, 61, 65, 71, 77, 81, 84, 91, 93, 97, 111, 112, 115, 121, 131, 132, 138, 143, 144, 152, 161, 165, 180, 185, 191, 205, 207, 215, 226, 227, 234, 244, 263, 268, 283, 307, 320, 332, 337, 356, 388, 391, 416, 423, 435, 453, 456, 466, 508, 525]}, "(0, 0, ζ)": {"ζ = 0": [0, 0, 0, 41, 61, 67, 72, 72, 79, 79, 80, 87, 95, 101, 105, 131, 131, 134, 142, 147, 151, 153, 158, 161, 163, 171, 174, 184, 187, 197, 204, 220, 230, 231, 243, 249, 259, 276, 287, 301, 322, 352, 364, 378, 378, 396, 400, 410, 419, 446, 484, 488, 495, 501], "ζ = 1/4*": [12, 22, 31, 35, 59, 63, 69, 70, 75, 78, 83, 92, 99, 102, 105, 125, 130, 137, 137, 146, 151, 154, 159, 162, 165, 171, 177, 186, 186, 196, 204, 219, 222, 233, 244, 249, 265, 276, 288, 298, 327, 348, 364, 372, 386, 397, 399, 404, 426, 444, 484, 487, 497, 501], "ζ = 1/2": [24, 25, 41, 41, 56, 56, 66, 68, 76, 76, 87, 88, 102, 104, 115, 115, 131, 131, 142, 142, 151, 152, 162, 162, 168, 169, 182, 183, 190, 191, 206, 209, 228, 228, 247, 247, 272, 273, 292, 292, 338, 338, 367, 367, 395, 395, 399, 399, 437, 437, 486, 486, 500, 500]}}, "density_of_states": {"bin_width_cm-1": 40, "percent_of_modes": [4, 14, 13, 14, 11, 9, 7, 3, 7, 4, 7, 5, 4, 0], "percent_imaginary": 0.1}, "mean_frequency_cm-1": null, "zero_point_energy_meV_per_atom": null, "vibrational_entropy_J_per_K_mol_atoms": null, "isochoric_heat_capacity_J_per_K_mol_atoms": null}, "ground_state": {"method": "r²SCAN+U", "program": "our DFT code", "energy_above_hull_meV_per_atom": 306, "magnetic_order": "antiferromagnetic"}, "notes_on_the_results": {"notes": ["The force constants are from frozen waves at 8 distinct wavevectors, on a superlattice that is at least 10 Å across. One more wave was calculated, where the interpolation was imaginary.", "It isn't settled whether any mode is imaginary. The lowest calculated mode is 10i cm⁻¹ at the zone-boundary point q = (1, 0, 0) ≡ (0, 1, 0). That mode's stiffness is within the calculation's noise of zero. It has 67% of its kinetic energy on F, 19% on Mn and 14% on Cr. F moves furthest.", "The sums over the modes don't count as values, since they need every mode to be real, which is in doubt. With every imaginary mode taken as a real one of the same size, the sums over the zone give a mean frequency of 215 cm⁻¹, a zero-point energy of 40.1 meV per atom, and at 298 K an entropy of 31.4 and a heat capacity of 22.2 J/(K·mol of atoms).", "The forces are those of its calculated antiferromagnetic order at 0 K.", "Its d or f orbitals are ordered, and how its modes split depends on which of their states the search found.", "The dispersion's lines are in the reciprocal axes of the conventional cell, and run from Γ up to the wave that doubles the primitive cell. A point with * is interpolated, which is least sure for the lowest branches, and can make a real mode imaginary. At ζ = 0 the longitudinal modes have their shift for that direction. A mode with * that lies below the lowest calculated one may be the interpolation's own error. The moments make some equivalent directions unlike. Each line is only one of those, and its indices don't say which. Here the interpolation may well make the lowest modes too soft.", "The remaining notes are on the crystal's structure and ground state.", "The crystal's relaxation began in space group P-31c with 18 atoms in the primitive cell, and didn't keep that symmetry.", "Started from a learned potential's guess instead, DFT relaxes the crystal into another form, with space group C2/c and 16.65 Å³ per atom, which is 9 meV per atom lower.", "Another structure of this formula, one from Alexandria in space group C2/c too but with its atoms arranged differently, lies 9 meV per atom below the crystal."]}, "run_times": {"this_property": ["Our DFT code, r²SCAN+U single point, 262 runs (spin-polarised): from 42 s (36 atoms, 64 k-points) to 4.8 min (72 atoms, 32 k-points) on 16 vCPUs, summing to 10 h.", "Our DFT code, r²SCAN+U single point, 27 runs (288 atoms, 6 k-points, spin-polarised): 6.0 to 17 min each on 32 vCPUs (Intel Xeon), summing to 4.4 h.", "Our DFT code, PBEsol+U single point, 4 runs (36 atoms, spin-polarised): from 18 s (20 k-points) to 42 s (72 k-points) on 16 vCPUs, summing to 1.8 min.", "Our DFT code, PBEsol+U search for the lowest filling of the orbitals (36 atoms, 6 k-points, spin-polarised, light settings): 2.0 min on 4 vCPUs (Intel Xeon).", "Our DFT code, PBEsol+U relaxation, 2 runs (36 atoms, spin-polarised): 18 s (20 k-points, 7 steps) and 21 s (36 k-points, 2 steps) on 16 vCPUs.", "Our DFT code, PBEsol+U single point with band energies, 2 runs (36 atoms, 72 k-points, spin-polarised): 38 s (bands at 22 k-points) and 2.6 min (bands at 155 k-points) on 16 vCPUs (Intel Xeon).", "Our DFT code, PBEsol+U DFPT permittivity and Born charges with their ground state (36 atoms, 48 k-points, further k-points of its own for the field's response, spin-polarised): 2.6 min on 16 vCPUs (Intel Xeon).", "phonopy, phonon spectrum and thermal properties from given force constants (18 atoms): 9 s on 4 vCPUs (AMD EPYC).", "phonopy, phonon density of states from given force constants (18 atoms): 5 s on 4 vCPUs (AMD EPYC).", "phonopy, phonon dispersion from given force constants (18 atoms): 2 s on 4 vCPUs (AMD EPYC).", "Together these used 310 vCPU-hours."]}}